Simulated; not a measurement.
{"material": "amorphous Al₀.₆Ta₀.₄O₁.₃₈N₀.₃₅ on GaN", "family": "amorphous insulators on GaN and silicon carbide", "design": {"channel": "GaN", "host": "Al", "guest": "Ta", "share": 0.4, "nitrogen": 0.2}, "what": "one periodic stack of amorphous Al₀.₆Ta₀.₄O₁.₃₈N₀.₃₅ and GaN(0001), with two interfaces", "formula": "Al27Ga120Ta18H18N137O69", "method": "Quenched from the melt with the learned potential PET-MAD, and partly relaxed in r²SCAN with the channel's inner planes held. The barriers use this stack's line-up, HSE06 edges for the channel, and dielectric-dependent PBE0 edges for the vibrating glass. The channel is two mirrored halves, whose backs are capped with hydrogen and face each other across a gap.", "check_against_measurements": {"summary": "Barriers for holes were compared with 18 photoemission values from three groups, mostly of simple oxides on GaN. A change of insulator within one group's values was 0.63 eV off, against 1.03 eV for predicting no change, but among the metal oxides alone it was hardly better than predicting no change. Barriers for electrons failed the same check (1.6 eV off, no better than no change), and oxynitrides, the interface's own dipole and the other properties are unchecked.", "properties": {"barrier for holes": {"bar": "missed, with an error in a change of 0.63 eV, where 0.5 was allowed and predicting no change gives 1.03", "least_change_taken_as_resolved": "0.65 eV"}}, "failed": {"barrier for electrons": "an error in a change of 1.63 eV, against a bar of 0.50 and 1.60 for predicting no change"}}, "known_limit": "Against 12 measured cases on GaN and SiC, ten of this method's conduction edges were within about 0.8 eV, as often high as low. MgO's was about 3 eV too low, and that of an oxide of Al and Ti 1.5 eV too high. So a change in the barrier for electrons between insulators was no better than predicting none.", "caveats": ["By our own rule, a cell is partly crystallised if its cations' strongest Bragg peak is over half a perfect crystal's. Glassy ones have 0.15 to 0.4 of it, and some lie between.", "The hybrid's gaps of these glasses can miss those of real films by about 2 eV either way. Silica's is 9.9 eV against a measured 8.9 (Afanas'ev and Stesmans, 2000), and MgO's barriers on GaN are 2.3 eV for holes and 0.1 for electrons, against a measured 1.2 and 2.8 (Supardan and colleagues, 2019)."], "against_photoemission": "This very pair wasn't compared. In the check's Al₂O₃ on GaN, the insulator's conduction edge over the channel's valence edge is 0.13 eV above the median of 3 series of measurements (whose values span 0.8 eV), and the barrier for holes is within 0.1 eV of the median of 2 series of measurements (whose values span 0.8 eV). In the check's Al₀.₆₄Ti₀.₃₆O₁.₆₈ on GaN, the insulator's conduction edge over the channel's valence edge is 1.55 eV above one group's measured value, and the barrier for holes is 0.66 eV above one group's measured value. Nitrogen moves the valence edge, and this design may miss by another amount.", "quench_ps": 13.8, "partly_crystallised": false, "strongest_bragg_peak_of_the_cations": 0.153, "barriers_ev": {"electrons": 1.445, "holes": 0.23}, "r2scan_gap_at_one_k_point_ev": 1.656, "largest_force_left_ev_angstrom": 0.091, "structure_from_learned_potential": {"lattice_angstrom": [[9.567, 5.524, 0.0], [-9.567, 5.524, 0.0], [0.0, 0.0, 46.098]], "sites_fractional": [["Ga", 0.994, 0.4997, 0.6076], ["Ga", 0.1633, 0.8322, 0.6084], ["Ga", 0.9911, 0.9994, 0.6057], ["Ga", 0.1607, 0.3335, 0.6067], ["Ga", 0.3298, 0.6669, 0.6096], ["Ga", 0.3181, 0.1559, 0.6107], ["Ga", 0.4948, 0.5016, 0.6095], ["Ga", 0.6598, 0.834, 0.6098], ["Ga", 0.4961, 0.0023, 0.6107], ["Ga", 0.6622, 0.3434, 0.6092], ["Ga", 0.8295, 0.6704, 0.6067], ["Ga", 0.8269, 0.1677, 0.6083], ["N", 0.1631, 0.6657, 0.5946], ["N", 0.3303, 0.9995, 0.5952], ["N", 0.162, 0.1665, 0.5946], ["N", 0.3287, 0.4997, 0.5947], ["N", 0.4949, 0.8359, 0.5952], ["N", 0.4856, 0.3277, 0.5968], ["N", 0.661, 0.6678, 0.5945], ["N", 0.8238, 0.0009, 0.5939], ["N", 0.6613, 0.1726, 0.5961], ["N", 0.8308, 0.504, 0.5934], ["N", 0.9997, 0.8351, 0.5939], ["N", 0.993, 0.3324, 0.594], ["Ga", 0.1667, 0.6666, 0.5524], ["Ga", 0.3335, 0.0001, 0.5527], ["Ga", 0.1672, 0.1668, 0.5521], ["Ga", 0.3333, 0.5005, 0.5524], ["Ga", 0.4995, 0.8339, 0.5529], ["Ga", 0.4976, 0.3323, 0.5533], ["Ga", 0.6658, 0.667, 0.5523], ["Ga", 0.8313, 0.9999, 0.552], ["Ga", 0.6656, 0.1674, 0.553], ["Ga", 0.8332, 0.5003, 0.5518], ["Ga", 0.0006, 0.8331, 0.5518], ["Ga", 0.9987, 0.333, 0.5519], ["N", 0.0, 0.5, 0.5384], ["N", 0.1667, 0.8333, 0.5384], ["N", 0.0, 0.0, 0.5384], ["N", 0.1667, 0.3333, 0.5384], ["N", 0.3333, 0.6667, 0.5384], ["N", 0.3333, 0.1667, 0.5384], ["N", 0.5, 0.5, 0.5384], ["N", 0.6667, 0.8333, 0.5384], ["N", 0.5, 0.0, 0.5384], ["N", 0.6667, 0.3333, 0.5384], ["N", 0.8333, 0.6667, 0.5384], ["N", 0.8333, 0.1667, 0.5384], ["Ga", 0.0, 0.5, 0.496], ["Ga", 0.1667, 0.8333, 0.496], ["Ga", 0.0, 0.0, 0.496], ["Ga", 0.1667, 0.3333, 0.496], ["Ga", 0.3333, 0.6667, 0.496], ["Ga", 0.3333, 0.1667, 0.496], ["Ga", 0.5, 0.5, 0.496], ["Ga", 0.6667, 0.8333, 0.496], ["Ga", 0.5, 0.0, 0.496], ["Ga", 0.6667, 0.3333, 0.496], ["Ga", 0.8333, 0.6667, 0.496], ["Ga", 0.8333, 0.1667, 0.496], ["N", 0.1667, 0.6667, 0.4821], ["N", 0.3333, 1.0, 0.4821], ["N", 0.1667, 0.1667, 0.4821], ["N", 0.3333, 0.5, 0.4821], ["N", 0.5, 0.8333, 0.4821], ["N", 0.5, 0.3333, 0.4821], ["N", 0.6667, 0.6667, 0.4821], ["N", 0.8333, 1.0, 0.4821], ["N", 0.6667, 0.1667, 0.4821], ["N", 0.8333, 0.5, 0.4821], ["N", 0.0, 0.8333, 0.4821], ["N", 1.0, 0.3333, 0.4821], ["Ga", 0.1667, 0.6667, 0.4396], ["Ga", 0.3333, 1.0, 0.4396], ["Ga", 0.1667, 0.1667, 0.4396], ["Ga", 0.3333, 0.5, 0.4396], ["Ga", 0.5, 0.8333, 0.4396], ["Ga", 0.5, 0.3333, 0.4396], ["Ga", 0.6667, 0.6667, 0.4396], ["Ga", 0.8333, 1.0, 0.4396], ["Ga", 0.6667, 0.1667, 0.4396], ["Ga", 0.8333, 0.5, 0.4396], ["Ga", 0.0, 0.8333, 0.4396], ["Ga", 1.0, 0.3333, 0.4396], ["N", 0.0, 0.5, 0.4257], ["N", 0.1667, 0.8333, 0.4257], ["N", 0.0, 0.0, 0.4257], ["N", 0.1667, 0.3333, 0.4257], ["N", 0.3333, 0.6667, 0.4257], ["N", 0.3333, 0.1667, 0.4257], ["N", 0.5, 0.5, 0.4257], ["N", 0.6667, 0.8333, 0.4257], ["N", 0.5, 0.0, 0.4257], ["N", 0.6667, 0.3333, 0.4257], ["N", 0.8333, 0.6667, 0.4257], ["N", 0.8333, 0.1667, 0.4257], ["Ga", 0.0, 0.5, 0.3833], ["Ga", 0.1667, 0.8333, 0.3833], ["Ga", 0.0, 0.0, 0.3833], ["Ga", 0.1667, 0.3333, 0.3833], ["Ga", 0.3333, 0.6667, 0.3833], ["Ga", 0.3333, 0.1667, 0.3833], ["Ga", 0.5, 0.5, 0.3833], ["Ga", 0.6667, 0.8333, 0.3833], ["Ga", 0.5, 0.0, 0.3833], ["Ga", 0.6667, 0.3333, 0.3833], ["Ga", 0.8333, 0.6667, 0.3833], ["Ga", 0.8333, 0.1667, 0.3833], ["N", 0.1667, 0.6667, 0.3694], ["N", 0.3333, 1.0, 0.3694], ["N", 0.1667, 0.1667, 0.3694], ["N", 0.3333, 0.5, 0.3694], ["N", 0.5, 0.8333, 0.3694], ["N", 0.5, 0.3333, 0.3694], ["N", 0.6667, 0.6667, 0.3694], ["N", 0.8333, 1.0, 0.3694], ["N", 0.6667, 0.1667, 0.3694], ["N", 0.8333, 0.5, 0.3694], ["N", 0.0, 0.8333, 0.3694], ["N", 1.0, 0.3333, 0.3694], ["H", 0.3333, 1.0, 0.3473], ["H", 0.1667, 0.1667, 0.3473], ["H", 0.3333, 0.5, 0.3473], ["H", 0.5, 0.8333, 0.3473], ["H", 0.6667, 0.6667, 0.3473], ["H", 0.6667, 0.1667, 0.3473], ["H", 0.8333, 0.5, 0.3473], ["H", 0.0, 0.8333, 0.3473], ["H", 1.0, 0.3333, 0.3473], ["Ga", 0.0079, 0.5017, 0.9996], ["Ga", 0.1732, 0.8367, 0.0002], ["Ga", 0.0014, 0.0022, 0.0014], ["Ga", 0.1688, 0.333, 0.0022], ["Ga", 0.3413, 0.6677, 0.0009], ["Ga", 0.3365, 0.1652, 0.0023], ["Ga", 0.5068, 0.5025, 0.0003], ["Ga", 0.677, 0.8377, 0.0004], ["Ga", 0.5011, 0.9978, 0.0008], ["Ga", 0.6702, 0.3358, 0.9974], ["Ga", 0.8409, 0.6668, 0.0007], ["Ga", 0.8298, 0.1635, 0.9978], ["N", 0.1739, 0.6689, 0.0138], ["N", 0.3362, 0.9991, 0.0151], ["N", 0.17, 0.1674, 0.015], ["N", 0.3389, 0.4999, 0.0145], ["N", 0.5066, 0.8332, 0.014], ["N", 0.5034, 0.3347, 0.0134], ["N", 0.6745, 0.6688, 0.0142], ["N", 0.836, 0.0036, 0.0148], ["N", 0.6671, 0.1691, 0.013], ["N", 0.8398, 0.4987, 0.0137], ["N", 0.005, 0.8356, 0.0137], ["N", 0.9983, 0.3309, 0.0129], ["Ga", 0.1675, 0.6669, 0.0563], ["Ga", 0.3336, 0.9995, 0.0569], ["Ga", 0.167, 0.1667, 0.0569], ["Ga", 0.3346, 0.5001, 0.0567], ["Ga", 0.5011, 0.8334, 0.0564], ["Ga", 0.5012, 0.3339, 0.0561], ["Ga", 0.6679, 0.6672, 0.0564], ["Ga", 0.8333, 0.0008, 0.0566], ["Ga", 0.6672, 0.1678, 0.0556], ["Ga", 0.8339, 0.4991, 0.056], ["Ga", 0.0006, 0.8335, 0.0563], ["Ga", 0.9987, 0.3326, 0.0559], ["N", 0.0, 0.5, 0.0702], ["N", 0.1667, 0.8333, 0.0702], ["N", 0.0, 0.0, 0.0702], ["N", 0.1667, 0.3333, 0.0702], ["N", 0.3333, 0.6667, 0.0702], ["N", 0.3333, 0.1667, 0.0702], ["N", 0.5, 0.5, 0.0702], ["N", 0.6667, 0.8333, 0.0702], ["N", 0.5, 0.0, 0.0702], ["N", 0.6667, 0.3333, 0.0702], ["N", 0.8333, 0.6667, 0.0702], ["N", 0.8333, 0.1667, 0.0702], ["Ga", 0.0, 0.5, 0.1127], ["Ga", 0.1667, 0.8333, 0.1127], ["Ga", 0.0, 0.0, 0.1127], ["Ga", 0.1667, 0.3333, 0.1127], ["Ga", 0.3333, 0.6667, 0.1127], ["Ga", 0.3333, 0.1667, 0.1127], ["Ga", 0.5, 0.5, 0.1127], ["Ga", 0.6667, 0.8333, 0.1127], ["Ga", 0.5, 0.0, 0.1127], ["Ga", 0.6667, 0.3333, 0.1127], ["Ga", 0.8333, 0.6667, 0.1127], ["Ga", 0.8333, 0.1667, 0.1127], ["N", 0.1667, 0.6667, 0.1266], ["N", 0.3333, 1.0, 0.1266], ["N", 0.1667, 0.1667, 0.1266], ["N", 0.3333, 0.5, 0.1266], ["N", 0.5, 0.8333, 0.1266], ["N", 0.5, 0.3333, 0.1266], ["N", 0.6667, 0.6667, 0.1266], ["N", 0.8333, 1.0, 0.1266], ["N", 0.6667, 0.1667, 0.1266], ["N", 0.8333, 0.5, 0.1266], ["N", 0.0, 0.8333, 0.1266], ["N", 1.0, 0.3333, 0.1266], ["Ga", 0.1667, 0.6667, 0.169], ["Ga", 0.3333, 1.0, 0.169], ["Ga", 0.1667, 0.1667, 0.169], ["Ga", 0.3333, 0.5, 0.169], ["Ga", 0.5, 0.8333, 0.169], ["Ga", 0.5, 0.3333, 0.169], ["Ga", 0.6667, 0.6667, 0.169], ["Ga", 0.8333, 1.0, 0.169], ["Ga", 0.6667, 0.1667, 0.169], ["Ga", 0.8333, 0.5, 0.169], ["Ga", 0.0, 0.8333, 0.169], ["Ga", 1.0, 0.3333, 0.169], ["N", 0.0, 0.5, 0.1829], ["N", 0.1667, 0.8333, 0.1829], ["N", 0.0, 0.0, 0.1829], ["N", 0.1667, 0.3333, 0.1829], ["N", 0.3333, 0.6667, 0.1829], ["N", 0.3333, 0.1667, 0.1829], ["N", 0.5, 0.5, 0.1829], ["N", 0.6667, 0.8333, 0.1829], ["N", 0.5, 0.0, 0.1829], ["N", 0.6667, 0.3333, 0.1829], ["N", 0.8333, 0.6667, 0.1829], ["N", 0.8333, 0.1667, 0.1829], ["Ga", 0.0, 0.5, 0.2254], ["Ga", 0.1667, 0.8333, 0.2254], ["Ga", 0.0, 0.0, 0.2254], ["Ga", 0.1667, 0.3333, 0.2254], ["Ga", 0.3333, 0.6667, 0.2254], ["Ga", 0.3333, 0.1667, 0.2254], ["Ga", 0.5, 0.5, 0.2254], ["Ga", 0.6667, 0.8333, 0.2254], ["Ga", 0.5, 0.0, 0.2254], ["Ga", 0.6667, 0.3333, 0.2254], ["Ga", 0.8333, 0.6667, 0.2254], ["Ga", 0.8333, 0.1667, 0.2254], ["N", 0.1667, 0.6667, 0.2392], ["N", 0.3333, 1.0, 0.2392], ["N", 0.1667, 0.1667, 0.2392], ["N", 0.3333, 0.5, 0.2392], ["N", 0.5, 0.8333, 0.2392], ["N", 0.5, 0.3333, 0.2392], ["N", 0.6667, 0.6667, 0.2392], ["N", 0.8333, 1.0, 0.2392], ["N", 0.6667, 0.1667, 0.2392], ["N", 0.8333, 0.5, 0.2392], ["N", 0.0, 0.8333, 0.2392], ["N", 1.0, 0.3333, 0.2392], ["H", 0.3333, 1.0, 0.2614], ["H", 0.1667, 0.1667, 0.2614], ["H", 0.3333, 0.5, 0.2614], ["H", 0.5, 0.8333, 0.2614], ["H", 0.6667, 0.6667, 0.2614], ["H", 0.6667, 0.1667, 0.2614], ["H", 0.8333, 0.5, 0.2614], ["H", 0.0, 0.8333, 0.2614], ["H", 1.0, 0.3333, 0.2614], ["O", 0.6789, 0.1987, 0.8468], ["Ta", 0.3435, 0.984, 0.6743], ["Al", 0.6078, 0.4868, 0.6728], ["O", 0.6101, 0.9627, 0.812], ["Al", 0.0977, 0.0688, 0.6711], ["Al", 0.5535, 0.0341, 0.8387], ["O", 0.2584, 0.0836, 0.6508], ["N", 0.1167, 0.4897, 0.696], ["O", 0.5007, 0.822, 0.7584], ["Al", 0.6269, 0.0799, 0.9378], ["Ta", 0.3021, 0.337, 0.7814], ["O", 0.3197, 0.2224, 0.7473], ["O", 0.8896, 0.8855, 0.9083], ["O", 0.1879, 0.8233, 0.6491], ["O", 0.6947, 0.5878, 0.9088], ["O", 0.1262, 0.7938, 0.8437], ["O", 0.8461, 0.6954, 0.6471], ["O", 0.5018, 0.5303, 0.6496], ["O", 0.5513, 0.5435, 0.96], ["Al", 0.5933, 0.6271, 0.8835], ["Al", 0.8176, 0.2947, 0.8235], ["O", 0.2707, 0.035, 0.7847], ["Ta", 0.3319, 0.042, 0.7462], ["Al", 0.7018, 0.1923, 0.759], ["O", 0.4995, 0.1073, 0.9172], ["O", 0.1189, 0.3039, 0.6463], ["N", 0.3087, 0.8135, 0.6982], ["O", 0.2596, 0.643, 0.8569], ["Ta", 0.2152, 0.846, 0.7996], ["O", 0.5569, 0.6885, 0.8089], ["Ta", 0.5809, 0.5846, 0.7317], ["O", 0.2833, 0.4728, 0.8069], ["O", 0.7045, 0.7588, 0.7553], ["N", 0.4639, 0.3781, 0.8019], ["Al", 0.8908, 0.8196, 0.7707], ["N", 0.8306, 0.3407, 0.737], ["Ta", 0.9241, 0.6371, 0.8277], ["O", 0.995, 0.034, 0.9626], ["O", 0.6691, 0.7969, 0.8645], ["O", 0.3033, 0.1335, 0.9626], ["Al", 0.6644, 0.0048, 0.665], ["O", 0.9893, 0.6717, 0.6926], ["O", 0.8153, 0.1676, 0.6505], ["Ta", 0.6339, 0.8485, 0.7866], ["Al", 0.0241, 0.6725, 0.9448], ["O", 0.6848, 0.8361, 0.9598], ["O", 0.7088, 0.291, 0.7914], ["Al", 0.0572, 0.1955, 0.8398], ["O", 0.3593, 0.6414, 0.9605], ["O", 0.0261, 0.5746, 0.7449], ["N", 0.9765, 0.9997, 0.755], ["O", 0.2353, 0.5633, 0.7475], ["O", 0.1696, 0.8315, 0.9594], ["O", 0.2056, 0.6749, 0.8033], ["O", 0.6663, 0.3603, 0.9584], ["Ta", 0.3539, 0.7304, 0.7317], ["Ta", 0.9581, 0.1229, 0.7808], ["O", 0.126, 0.376, 0.8511], ["Al", 0.1945, 0.5017, 0.9453], ["O", 0.6926, 0.9816, 0.7018], ["O", 0.6793, 0.664, 0.6916], ["O", 0.4787, 0.9841, 0.9614], ["O", 0.368, 0.949, 0.83], ["Al", 0.6382, 0.4099, 0.7877], ["Al", 0.8726, 0.7216, 0.897], ["O", 0.1926, 0.2099, 0.6927], ["N", 0.9553, 0.2213, 0.7062], ["O", 0.5214, 0.1084, 0.7512], ["Al", 0.8661, 0.5565, 0.6634], ["Ta", 0.2623, 0.3969, 0.882], ["N", 0.9576, 0.4813, 0.8298], ["O", 0.1736, 0.344, 0.962], ["O", 0.3093, 0.3266, 0.9165], ["Al", 0.037, 0.0399, 0.8893], ["O", 0.1857, 0.951, 0.7159], ["Al", 0.4972, 0.6761, 0.6675], ["N", 0.9869, 0.4961, 0.6492], ["Al", 0.6008, 0.8682, 0.8892], ["Al", 0.5302, 0.6858, 0.9466], ["O", 0.8584, 0.6442, 0.9607], ["Al", 0.8215, 0.8501, 0.843], ["Ta", 0.1796, 0.6562, 0.6707], ["O", 0.1399, 0.1881, 0.8058], ["O", 0.682, 0.4267, 0.6448], ["Ta", 0.8402, 0.5213, 0.7298], ["N", 0.658, 0.8394, 0.6514], ["O", 0.0142, 0.7867, 0.7958], ["O", 0.0816, 0.3018, 0.7628], ["O", 0.8297, 0.8897, 0.8036], ["N", 0.5047, 0.015, 0.6532], ["O", 0.6968, 0.9978, 0.9142], ["N", 0.8481, 0.7065, 0.8572], ["Al", 0.1525, 0.521, 0.8271], ["O", 0.4956, 0.9143, 0.8691], ["O", 0.208, 0.4931, 0.9084], ["Ta", 0.2844, 0.8129, 0.865], ["O", 0.7867, 0.126, 0.9588], ["O", 0.0605, 0.5384, 0.959], ["O", 0.2802, 0.8464, 0.7586], ["O", 0.0079, 0.1437, 0.9165], ["O", 0.9884, 0.6731, 0.9092], ["O", 0.4612, 0.6731, 0.7069], ["Ta", 0.1748, 0.1749, 0.9389], ["Al", 0.6882, 0.5169, 0.9445], ["N", 0.6666, 0.4859, 0.7498], ["N", 0.9365, 0.9285, 0.696], ["Ta", 0.3174, 0.9961, 0.9315], ["O", 0.7481, 0.4686, 0.6929], ["N", 0.7797, 0.0739, 0.7617], ["O", 0.9142, 0.7258, 0.742], ["N", 0.4419, 0.5014, 0.863], ["O", 0.9653, 0.9853, 0.6447], ["O", 0.4142, 0.1388, 0.702], ["O", 0.5265, 0.7065, 0.9092], ["O", 0.9495, 0.0163, 0.8547], ["O", 0.4855, 0.4223, 0.702], ["Al", 0.8445, 0.9991, 0.9366], ["O", 0.2777, 0.8408, 0.905], ["Ta", 0.0384, 0.4119, 0.7347], ["Al", 0.3462, 0.2577, 0.7087], ["Al", 0.0102, 0.8244, 0.7121], ["O", 0.4185, 0.4939, 0.7535], ["O", 0.7633, 0.5623, 0.805], ["Ta", 0.9973, 0.327, 0.6696], ["Ta", 0.8646, 0.0347, 0.7204], ["Al", 0.4521, 0.5208, 0.8235], ["O", 0.1723, 0.2002, 0.8695], ["Al", 0.8127, 0.8228, 0.666], ["N", 0.329, 0.6555, 0.6506], ["N", 0.1872, 0.039, 0.9127], ["O", 0.912, 0.1961, 0.8182]]}, "structure_after_r2scan": {"lattice_angstrom": [[9.567, 5.524, 0.0], [-9.567, 5.524, 0.0], [0.0, 0.0, 46.098]], "sites_fractional": [["Ga", 0.9954, 0.4965, 0.6077], ["Ga", 0.1646, 0.8292, 0.6084], ["Ga", 0.9925, 0.9968, 0.606], ["Ga", 0.1618, 0.3305, 0.6067], ["Ga", 0.3322, 0.6642, 0.6095], ["Ga", 0.3192, 0.1527, 0.6106], ["Ga", 0.4959, 0.4984, 0.6094], ["Ga", 0.6614, 0.8309, 0.6096], ["Ga", 0.4976, 0.9996, 0.6105], ["Ga", 0.6636, 0.3405, 0.6092], ["Ga", 0.8312, 0.6676, 0.6069], ["Ga", 0.828, 0.1649, 0.6082], ["N", 0.1647, 0.6632, 0.5946], ["N", 0.3313, 0.9964, 0.5952], ["N", 0.163, 0.1636, 0.5946], ["N", 0.3298, 0.4967, 0.5947], ["N", 0.4966, 0.8336, 0.595], ["N", 0.4873, 0.3252, 0.5967], ["N", 0.6627, 0.6648, 0.5945], ["N", 0.8256, 0.9986, 0.5939], ["N", 0.6626, 0.1702, 0.596], ["N", 0.8322, 0.5016, 0.5934], ["N", 0.0011, 0.8327, 0.5939], ["N", 0.9942, 0.3296, 0.5939], ["Ga", 0.1669, 0.6663, 0.5525], ["Ga", 0.3337, 0.9998, 0.5528], ["Ga", 0.1672, 0.1665, 0.5522], ["Ga", 0.3334, 0.5002, 0.5524], ["Ga", 0.4997, 0.8337, 0.5529], ["Ga", 0.4977, 0.332, 0.5534], ["Ga", 0.6661, 0.6668, 0.5524], ["Ga", 0.8315, 0.9997, 0.552], ["Ga", 0.6658, 0.1672, 0.5531], ["Ga", 0.8334, 0.5003, 0.5519], ["Ga", 0.0007, 0.8329, 0.5519], ["Ga", 0.9988, 0.3328, 0.5519], ["N", 0.0, 0.5, 0.5384], ["N", 0.1667, 0.8333, 0.5384], ["N", 0.0, 0.0, 0.5384], ["N", 0.1667, 0.3333, 0.5384], ["N", 0.3333, 0.6667, 0.5384], ["N", 0.3333, 0.1667, 0.5384], ["N", 0.5, 0.5, 0.5384], ["N", 0.6667, 0.8333, 0.5384], ["N", 0.5, 0.0, 0.5384], ["N", 0.6667, 0.3333, 0.5384], ["N", 0.8333, 0.6667, 0.5384], ["N", 0.8333, 0.1667, 0.5384], ["Ga", 0.0, 0.5, 0.496], ["Ga", 0.1667, 0.8333, 0.496], ["Ga", 0.0, 0.0, 0.496], ["Ga", 0.1667, 0.3333, 0.496], ["Ga", 0.3333, 0.6667, 0.496], ["Ga", 0.3333, 0.1667, 0.496], ["Ga", 0.5, 0.5, 0.496], ["Ga", 0.6667, 0.8333, 0.496], ["Ga", 0.5, 0.0, 0.496], ["Ga", 0.6667, 0.3333, 0.496], ["Ga", 0.8333, 0.6667, 0.496], ["Ga", 0.8333, 0.1667, 0.496], ["N", 0.1667, 0.6667, 0.4821], ["N", 0.3333, 1.0, 0.4821], ["N", 0.1667, 0.1667, 0.4821], ["N", 0.3333, 0.5, 0.4821], ["N", 0.5, 0.8333, 0.4821], ["N", 0.5, 0.3333, 0.4821], ["N", 0.6667, 0.6667, 0.4821], ["N", 0.8333, 1.0, 0.4821], ["N", 0.6667, 0.1667, 0.4821], ["N", 0.8333, 0.5, 0.4821], ["N", 0.0, 0.8333, 0.4821], ["N", 1.0, 0.3333, 0.4821], ["Ga", 0.1667, 0.6667, 0.4396], ["Ga", 0.3333, 1.0, 0.4396], ["Ga", 0.1667, 0.1667, 0.4396], ["Ga", 0.3333, 0.5, 0.4396], ["Ga", 0.5, 0.8333, 0.4396], ["Ga", 0.5, 0.3333, 0.4396], ["Ga", 0.6667, 0.6667, 0.4396], ["Ga", 0.8333, 1.0, 0.4396], ["Ga", 0.6667, 0.1667, 0.4396], ["Ga", 0.8333, 0.5, 0.4396], ["Ga", 0.0, 0.8333, 0.4396], ["Ga", 1.0, 0.3333, 0.4396], ["N", 0.0, 0.5, 0.4257], ["N", 0.1667, 0.8333, 0.4257], ["N", 0.0, 0.0, 0.4257], ["N", 0.1667, 0.3333, 0.4257], ["N", 0.3333, 0.6667, 0.4257], ["N", 0.3333, 0.1667, 0.4257], ["N", 0.5, 0.5, 0.4257], ["N", 0.6667, 0.8333, 0.4257], ["N", 0.5, 0.0, 0.4257], ["N", 0.6667, 0.3333, 0.4257], ["N", 0.8333, 0.6667, 0.4257], ["N", 0.8333, 0.1667, 0.4257], ["Ga", 0.0, 0.5, 0.3833], ["Ga", 0.1667, 0.8333, 0.3833], ["Ga", 0.0, 0.0, 0.3833], ["Ga", 0.1667, 0.3333, 0.3833], ["Ga", 0.3333, 0.6667, 0.3833], ["Ga", 0.3333, 0.1667, 0.3833], ["Ga", 0.5, 0.5, 0.3833], ["Ga", 0.6667, 0.8333, 0.3833], ["Ga", 0.5, 0.0, 0.3833], ["Ga", 0.6667, 0.3333, 0.3833], ["Ga", 0.8333, 0.6667, 0.3833], ["Ga", 0.8333, 0.1667, 0.3833], ["N", 0.1667, 0.6667, 0.3694], ["N", 0.3333, 1.0, 0.3694], ["N", 0.1667, 0.1667, 0.3694], ["N", 0.3333, 0.5, 0.3694], ["N", 0.5, 0.8333, 0.3694], ["N", 0.5, 0.3333, 0.3694], ["N", 0.6667, 0.6667, 0.3694], ["N", 0.8333, 1.0, 0.3694], ["N", 0.6667, 0.1667, 0.3694], ["N", 0.8333, 0.5, 0.3694], ["N", 0.0, 0.8333, 0.3694], ["N", 1.0, 0.3333, 0.3694], ["H", 0.3333, 1.0, 0.3473], ["H", 0.1667, 0.1667, 0.3473], ["H", 0.3333, 0.5, 0.3473], ["H", 0.5, 0.8333, 0.3473], ["H", 0.6667, 0.6667, 0.3473], ["H", 0.6667, 0.1667, 0.3473], ["H", 0.8333, 0.5, 0.3473], ["H", 0.0, 0.8333, 0.3473], ["H", 1.0, 0.3333, 0.3473], ["Ga", 0.0071, 0.5027, 0.9997], ["Ga", 0.1732, 0.838, 0.0001], ["Ga", 0.0009, 0.0037, 0.0011], ["Ga", 0.1685, 0.3344, 0.002], ["Ga", 0.3405, 0.6693, 0.0008], ["Ga", 0.336, 0.1665, 0.002], ["Ga", 0.5063, 0.5039, 0.0002], ["Ga", 0.6765, 0.8389, 0.0003], ["Ga", 0.5009, 0.9993, 0.0006], ["Ga", 0.6698, 0.3376, 0.9975], ["Ga", 0.8404, 0.6682, 0.0008], ["Ga", 0.8292, 0.1647, 0.9978], ["N", 0.1735, 0.6702, 0.0138], ["N", 0.336, 0.0006, 0.0149], ["N", 0.1698, 0.1688, 0.0149], ["N", 0.3385, 0.5014, 0.0145], ["N", 0.5062, 0.8345, 0.014], ["N", 0.5027, 0.336, 0.0134], ["N", 0.6741, 0.6699, 0.0142], ["N", 0.8356, 0.0048, 0.0148], ["N", 0.6666, 0.1704, 0.013], ["N", 0.8397, 0.5002, 0.0137], ["N", 0.005, 0.8371, 0.0136], ["N", 0.9981, 0.3322, 0.0129], ["Ga", 0.1675, 0.6671, 0.0563], ["Ga", 0.3336, 0.9997, 0.0568], ["Ga", 0.1669, 0.1668, 0.0568], ["Ga", 0.3345, 0.5003, 0.0566], ["Ga", 0.501, 0.8336, 0.0563], ["Ga", 0.5011, 0.3341, 0.056], ["Ga", 0.6678, 0.6674, 0.0564], ["Ga", 0.8332, 0.001, 0.0565], ["Ga", 0.6671, 0.1679, 0.0555], ["Ga", 0.8338, 0.4993, 0.056], ["Ga", 0.0006, 0.8338, 0.0562], ["Ga", 0.9985, 0.3326, 0.0558], ["N", 0.0, 0.5, 0.0702], ["N", 0.1667, 0.8333, 0.0702], ["N", 0.0, 0.0, 0.0702], ["N", 0.1667, 0.3333, 0.0702], ["N", 0.3333, 0.6667, 0.0702], ["N", 0.3333, 0.1667, 0.0702], ["N", 0.5, 0.5, 0.0702], ["N", 0.6667, 0.8333, 0.0702], ["N", 0.5, 0.0, 0.0702], ["N", 0.6667, 0.3333, 0.0702], ["N", 0.8333, 0.6667, 0.0702], ["N", 0.8333, 0.1667, 0.0702], ["Ga", 0.0, 0.5, 0.1127], ["Ga", 0.1667, 0.8333, 0.1127], ["Ga", 0.0, 0.0, 0.1127], ["Ga", 0.1667, 0.3333, 0.1127], ["Ga", 0.3333, 0.6667, 0.1127], ["Ga", 0.3333, 0.1667, 0.1127], ["Ga", 0.5, 0.5, 0.1127], ["Ga", 0.6667, 0.8333, 0.1127], ["Ga", 0.5, 0.0, 0.1127], ["Ga", 0.6667, 0.3333, 0.1127], ["Ga", 0.8333, 0.6667, 0.1127], ["Ga", 0.8333, 0.1667, 0.1127], ["N", 0.1667, 0.6667, 0.1266], ["N", 0.3333, 1.0, 0.1266], ["N", 0.1667, 0.1667, 0.1266], ["N", 0.3333, 0.5, 0.1266], ["N", 0.5, 0.8333, 0.1266], ["N", 0.5, 0.3333, 0.1266], ["N", 0.6667, 0.6667, 0.1266], ["N", 0.8333, 1.0, 0.1266], ["N", 0.6667, 0.1667, 0.1266], ["N", 0.8333, 0.5, 0.1266], ["N", 0.0, 0.8333, 0.1266], ["N", 1.0, 0.3333, 0.1266], ["Ga", 0.1667, 0.6667, 0.169], ["Ga", 0.3333, 1.0, 0.169], ["Ga", 0.1667, 0.1667, 0.169], ["Ga", 0.3333, 0.5, 0.169], ["Ga", 0.5, 0.8333, 0.169], ["Ga", 0.5, 0.3333, 0.169], ["Ga", 0.6667, 0.6667, 0.169], ["Ga", 0.8333, 1.0, 0.169], ["Ga", 0.6667, 0.1667, 0.169], ["Ga", 0.8333, 0.5, 0.169], ["Ga", 0.0, 0.8333, 0.169], ["Ga", 1.0, 0.3333, 0.169], ["N", 0.0, 0.5, 0.1829], ["N", 0.1667, 0.8333, 0.1829], ["N", 0.0, 0.0, 0.1829], ["N", 0.1667, 0.3333, 0.1829], ["N", 0.3333, 0.6667, 0.1829], ["N", 0.3333, 0.1667, 0.1829], ["N", 0.5, 0.5, 0.1829], ["N", 0.6667, 0.8333, 0.1829], ["N", 0.5, 0.0, 0.1829], ["N", 0.6667, 0.3333, 0.1829], ["N", 0.8333, 0.6667, 0.1829], ["N", 0.8333, 0.1667, 0.1829], ["Ga", 0.0, 0.5, 0.2254], ["Ga", 0.1667, 0.8333, 0.2254], ["Ga", 0.0, 0.0, 0.2254], ["Ga", 0.1667, 0.3333, 0.2254], ["Ga", 0.3333, 0.6667, 0.2254], ["Ga", 0.3333, 0.1667, 0.2254], ["Ga", 0.5, 0.5, 0.2254], ["Ga", 0.6667, 0.8333, 0.2254], ["Ga", 0.5, 0.0, 0.2254], ["Ga", 0.6667, 0.3333, 0.2254], ["Ga", 0.8333, 0.6667, 0.2254], ["Ga", 0.8333, 0.1667, 0.2254], ["N", 0.1667, 0.6667, 0.2392], ["N", 0.3333, 1.0, 0.2392], ["N", 0.1667, 0.1667, 0.2392], ["N", 0.3333, 0.5, 0.2392], ["N", 0.5, 0.8333, 0.2392], ["N", 0.5, 0.3333, 0.2392], ["N", 0.6667, 0.6667, 0.2392], ["N", 0.8333, 1.0, 0.2392], ["N", 0.6667, 0.1667, 0.2392], ["N", 0.8333, 0.5, 0.2392], ["N", 0.0, 0.8333, 0.2392], ["N", 1.0, 0.3333, 0.2392], ["H", 0.3333, 1.0, 0.2614], ["H", 0.1667, 0.1667, 0.2614], ["H", 0.3333, 0.5, 0.2614], ["H", 0.5, 0.8333, 0.2614], ["H", 0.6667, 0.6667, 0.2614], ["H", 0.6667, 0.1667, 0.2614], ["H", 0.8333, 0.5, 0.2614], ["H", 0.0, 0.8333, 0.2614], ["H", 1.0, 0.3333, 0.2614], ["O", 0.6837, 0.1962, 0.8466], ["Ta", 0.3456, 0.9781, 0.6739], ["Al", 0.6112, 0.4819, 0.6727], ["O", 0.616, 0.9579, 0.812], ["Al", 0.0973, 0.0603, 0.6717], ["Al", 0.5598, 0.0317, 0.8382], ["O", 0.2586, 0.0747, 0.6504], ["N", 0.1194, 0.482, 0.6957], ["O", 0.505, 0.8157, 0.7585], ["Al", 0.6273, 0.08, 0.9375], ["Ta", 0.3047, 0.3279, 0.7816], ["O", 0.322, 0.216, 0.7469], ["O", 0.8891, 0.8861, 0.9085], ["O", 0.1893, 0.8148, 0.6489], ["O", 0.6949, 0.589, 0.9088], ["O", 0.1338, 0.792, 0.8428], ["O", 0.8484, 0.6896, 0.6473], ["O", 0.5043, 0.5236, 0.6493], ["O", 0.5504, 0.546, 0.96], ["Al", 0.5903, 0.6248, 0.8839], ["Al", 0.8223, 0.2932, 0.8235], ["O", 0.2765, 0.031, 0.7843], ["Ta", 0.3379, 0.0378, 0.7455], ["Al", 0.7078, 0.1889, 0.7585], ["O", 0.5009, 0.1087, 0.9171], ["O", 0.1176, 0.2983, 0.646], ["N", 0.3123, 0.8079, 0.6979], ["O", 0.2671, 0.6422, 0.8566], ["Ta", 0.2207, 0.8439, 0.7993], ["O", 0.5592, 0.6808, 0.8088], ["Ta", 0.5839, 0.5775, 0.7319], ["O", 0.2866, 0.4657, 0.8063], ["O", 0.7091, 0.7547, 0.755], ["N", 0.4675, 0.3716, 0.8021], ["Al", 0.8947, 0.8152, 0.7708], ["N", 0.8369, 0.3368, 0.7365], ["Ta", 0.9291, 0.6363, 0.8276], ["O", 0.9936, 0.0353, 0.9625], ["O", 0.6715, 0.7938, 0.8647], ["O", 0.3025, 0.1351, 0.9623], ["Al", 0.6664, 0.9989, 0.6649], ["O", 0.9927, 0.6667, 0.693], ["O", 0.8158, 0.1617, 0.6501], ["Ta", 0.6376, 0.8409, 0.7868], ["Al", 0.0233, 0.6739, 0.945], ["O", 0.6832, 0.8377, 0.9598], ["O", 0.7141, 0.2874, 0.7911], ["Al", 0.0583, 0.1945, 0.8398], ["O", 0.3578, 0.6432, 0.9605], ["O", 0.0314, 0.5696, 0.7456], ["N", 0.98, 0.9951, 0.7551], ["O", 0.2418, 0.5569, 0.7478], ["O", 0.17, 0.8324, 0.9594], ["O", 0.2112, 0.672, 0.8026], ["O", 0.6652, 0.3628, 0.9585], ["Ta", 0.3568, 0.7256, 0.7321], ["Ta", 0.961, 0.1174, 0.7807], ["O", 0.1278, 0.3763, 0.8504], ["Al", 0.1931, 0.5033, 0.9452], ["O", 0.694, 0.9738, 0.7015], ["O", 0.678, 0.6598, 0.6906], ["O", 0.4789, 0.9846, 0.9613], ["O", 0.3744, 0.9453, 0.8294], ["Al", 0.6434, 0.4063, 0.7879], ["Al", 0.8733, 0.7222, 0.8971], ["O", 0.197, 0.2052, 0.6919], ["N", 0.9558, 0.2122, 0.7059], ["O", 0.5274, 0.103, 0.7502], ["Al", 0.8708, 0.5525, 0.6641], ["Ta", 0.261, 0.3993, 0.8818], ["N", 0.9614, 0.4804, 0.8297], ["O", 0.1723, 0.3461, 0.9619], ["O", 0.3099, 0.33, 0.9165], ["Al", 0.0366, 0.0399, 0.8894], ["O", 0.1902, 0.9457, 0.7154], ["Al", 0.5044, 0.6704, 0.6682], ["N", 0.9899, 0.4916, 0.6493], ["Al", 0.606, 0.8688, 0.8892], ["Al", 0.5289, 0.6878, 0.9467], ["O", 0.8577, 0.6462, 0.9608], ["Al", 0.8248, 0.8479, 0.8433], ["Ta", 0.1873, 0.6506, 0.6707], ["O", 0.1413, 0.1822, 0.8062], ["O", 0.6847, 0.4187, 0.6452], ["Ta", 0.8452, 0.5163, 0.7301], ["N", 0.6609, 0.8347, 0.651], ["O", 0.0194, 0.7839, 0.7954], ["O", 0.0859, 0.2952, 0.7622], ["O", 0.8331, 0.8834, 0.8037], ["N", 0.5062, 0.0083, 0.6529], ["O", 0.6991, 0.9991, 0.9141], ["N", 0.8563, 0.7084, 0.8572], ["Al", 0.1561, 0.522, 0.8268], ["O", 0.5011, 0.9143, 0.869], ["O", 0.206, 0.4948, 0.9084], ["Ta", 0.2915, 0.8122, 0.8646], ["O", 0.7865, 0.1281, 0.9587], ["O", 0.059, 0.5393, 0.9591], ["O", 0.2852, 0.8428, 0.7581], ["O", 0.0084, 0.145, 0.9164], ["O", 0.9879, 0.6732, 0.9095], ["O", 0.4624, 0.6668, 0.7072], ["Ta", 0.1761, 0.1781, 0.9386], ["Al", 0.6876, 0.5193, 0.9445], ["N", 0.6714, 0.4799, 0.75], ["N", 0.9392, 0.9221, 0.6962], ["Ta", 0.3179, 0.9953, 0.9311], ["O", 0.7509, 0.4668, 0.6933], ["N", 0.7845, 0.0696, 0.761], ["O", 0.918, 0.7214, 0.7422], ["N", 0.4417, 0.4983, 0.8631], ["O", 0.967, 0.9799, 0.6448], ["O", 0.4173, 0.1338, 0.7015], ["O", 0.5258, 0.7072, 0.9092], ["O", 0.949, 0.0161, 0.8549], ["O", 0.4894, 0.4169, 0.7019], ["Al", 0.8457, 0.0014, 0.9367], ["O", 0.2797, 0.8434, 0.9046], ["Ta", 0.0461, 0.4102, 0.7347], ["Al", 0.3492, 0.2522, 0.7084], ["Al", 0.014, 0.8189, 0.7122], ["O", 0.4236, 0.4857, 0.7535], ["O", 0.7677, 0.5597, 0.8052], ["Ta", 0.997, 0.32, 0.6696], ["Ta", 0.8642, 0.0274, 0.7207], ["Al", 0.4532, 0.5133, 0.8235], ["O", 0.1721, 0.2017, 0.8698], ["Al", 0.8147, 0.8174, 0.6662], ["N", 0.3354, 0.6505, 0.6504], ["N", 0.1868, 0.0399, 0.9128], ["O", 0.9154, 0.1948, 0.818]]}, "definitions": "The barrier for holes is the channel's valence edge less the insulator's, and that for electrons is the insulator's conduction edge less the channel's. By our own rule, the glass's valence edge passes over one filled level for every 20 anions, which in oxides usually puts it 0.2 to 0.7 eV under the highest, and with nitrogen can put it further. Its conduction edge passes over up to as many empty levels that are spread over fewer than ten atoms.", "run_times": ["r²SCAN and HSE06 on the channel's crystal (4 atoms): 11 s on 16 vCPUs (Intel Xeon).", "melt, quench and vibrations of the glass with PET-MAD, 6 runs (109 atoms): 1,528 to 2,719 s each on 4 vCPUs (AMD EPYC).", "r²SCAN relaxation of the glass in the DFT code, 6 runs (109 atoms): 95 to 395 s each on 16 vCPUs (AMD EPYC).", "levels of the glass in the DFT code, once with HSE06 and twice with dielectric-dependent PBE0, 6 runs (109 atoms): 181 to 647 s each on 16 vCPUs (AMD EPYC, Intel Xeon).", "melt and quench of the insulator on the channel with PET-MAD, 10 runs (299 atoms): 1,351 to 4,237 s each on 16 vCPUs (AMD EPYC).", "r²SCAN relaxation of the stack in the DFT code, 10 runs (389 atoms): 424 to 868 s each on 16 vCPUs (AMD EPYC, Intel Xeon)."]}